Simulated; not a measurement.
{"formula": "Cs3La2TbSe6", "space_group": "C2/m", "property": "effective masses", "method": {"name": "r²SCAN+rVV10 without spin–orbit coupling or phonons, as the bare bands' conductivity masses, averaged over each edge's carriers at 300 K", "program": "Our DFT code and BoltzTraP2 26.3.1", "known_error": "We have no test with 4f electrons in the core, and in our tests against HSE06 with spin–orbit coupling, r²SCAN's mean masses were 8% off for the electrons of 12 semiconductors and 13% off for the holes of nine, which were mostly too light."}, "notes": ["A carrier's mass is the harmonic mean over directions.", "The distance to the next band is the least at one k-point, among the states within 0.1 eV of the edge.", "Real 4f levels, which are left out, can lie within the gap, and then take the place of a band edge.", "Coordinates of k are in the reciprocal axes of the conventional cell.", "The remaining notes are on the crystal's structure and ground state.", "Tb is calculated as trivalent, with its 4f electrons held in the core, so their moment and levels are left out. Its PAW file is pslibrary's, regenerated with an added f projector that was set by agreement with VASP.", "The gap in r²SCAN+rVV10 is usually too narrow, but the 4f levels that are left out, above all Pr's and Tb's, can really lie inside a wide gap, and make the real one narrower still."], "values": {"electron_mass_mₑ": 0.54, "electron_masses_by_direction_mₑ": {"along b": 0.51, "at 6° from a": 0.52, "at 6° from the normal to the ab plane": 0.61}, "electron_density_of_states_mass_mₑ": 1.3, "effective_density_of_conduction_states_at_300_K_per_cm3": 3.6e+19, "conduction_bottom_at": "zone-boundary point k = (0, 1, 0)", "distance_to_the_next_conduction_band_eV": 0.31, "hole_mass_mₑ": 1.0, "hole_masses_by_direction_mₑ": {"along a": 0.75, "along b": 0.76, "normal to the ab plane": 3.8}, "hole_density_of_states_mass_mₑ": 2.0, "effective_density_of_valence_states_at_300_K_per_cm3": 6.9e+19, "valence_top_at": "Γ", "distance_to_the_next_valence_band_eV": 0.0}, "structure": {"cell": {"a": 7.581, "b": 13.128, "c": 8.7, "beta": 106.89}, "sites": [["Cs", "2a", 0, 0, 0], ["Cs", "4g", 0, 0.3311, 0], ["La", "4h", 0, 0.1665, 0.5], ["Tb", "2d", 0, 0.5, 0.5], ["Se", "4i", 0.2421, 0, 0.6918], ["Se", "8j", 0.2246, 0.339, 0.6908]], "relaxed_in": "r²SCAN+rVV10", "starting_structure": "a calculated one from the Alexandria database"}, "ground_state": {"method": "r²SCAN+rVV10", "program": "our DFT code", "energy_above_hull_meV_per_atom": 6, "magnetic_order_without_4f_moments": "none"}, "notes_on_the_results": {"notes": ["Two bands meet at the valence top, to within 5 meV."]}, "run_times": {"this_property": ["Our DFT code, r²SCAN+rVV10 single point with band energies, 6 runs (12 atoms, 3×3×3 k-mesh): from 10 s (bands at 52 k-points) to 47 s (bands at 294 k-points) on 16 vCPUs (Intel Xeon), summing to 2.9 min.", "BoltzTraP2, band interpolation and Boltzmann transport (12 atoms, 8 bands, 658 irreducible k-points): 27 s on 4 vCPUs (AMD EPYC).", "Together these used 49 vCPU-minutes."]}}